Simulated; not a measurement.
{"formula": "Rb2YCu3F12", "space_group": "C2", "property": "relaxed structure and formation energy", "method": {"name": "r²SCAN", "program": "dft", "known_error": "On oxides and halides in our tests, it missed measured formation enthalpies by 0.07 eV per atom and volumes by 1% on average. Its competing phases and elements may have used any of our builds. Put on one zero, their energies agreed within 0.13 meV per atom in nine of ten, but about one magnetic run in fifty ended in another state."}, "notes": ["A learned potential took the relaxation's first steps, and DFT finished it. No distortion of lower symmetry was looked for, except any that an order of spins or orbitals brings, so the crystal may be unstable against one.", "The hull is built from a list of measured and predicted phases of these elements, in the same method. Most of those were relaxed by a learned potential and then loosely by DFT, which in a few left the potential's cell as it was.", "In our tests the cohesive energies of 22 transition metals missed by 0.4 eV per atom on average, and a compound carries its elements' errors in proportion.", "A label such as Cu1 counts that element's sites, in the structure's order.", "The formation energy is relative to bcc Rb, hcp Y (ferromagnetic in r²SCAN, unlike the real metal; the moments lower that metal by about 40 meV per Y atom), fcc Cu and F₂ molecules.", "Our list of phases has no other structure of this formula, so none was compared.", "Its gap is called direct or indirect in the zone of the magnetic cell, which is twice as large as the crystal's primitive cell and folds its bands.", "r²SCAN can choose the wrong magnetic order, or give one to a crystal that really has none."], "caution": "Some of these results are doubtful; see the notes after them.", "structure": {"cell": {"a": 12.643, "b": 7.172, "c": 7.338, "beta": 122.64}, "sites": [["Rb", "4c", 0.1066, 0, 0.3843], ["Y", "2a", 0, 0.4909, 0], ["Cu", "2b", 0, 0.4835, 0.5], ["Cu", "4c", 0.2499, 0.2379, 0.999], ["F", "4c", 0.0908, 0.4839, 0.3522], ["F", "4c", 0.105, 0.2862, 0.6844], ["F", "4c", 0.1068, 0.6716, 0.6944], ["F", "4c", 0.127, 0.2527, 0.081], ["F", "4c", 0.1287, 0.7261, 0.0873], ["F", "4c", 0.2065, 0.9868, 0.9115]], "relaxed_in": "r²SCAN", "before_relaxation": {"source": "a calculated one from the Alexandria database", "space_group": "R-3m", "cell": {"a": 7.47, "c": 18.11}, "sites": [["Rb", "6c", 0, 0, 0.387], ["Y", "3a", 0, 0, 0], ["Cu", "9d", 0.5, 0, 0.5], ["F", "18h", 0.1294, 0.8706, 0.1723], ["F", "18h", 0.1513, 0.8487, 0.9434]]}}, "values": {"formation_energy_eV_per_atom": -2.657, "energy_above_hull_meV_per_atom": 58, "cohesive_energy_eV_per_atom": 4.2, "band_gap_eV": 0.38, "gap_is_direct": false, "least_direct_gap_eV": 0.41, "density_g_per_cm3": 4.02, "volume_Å3_per_atom": 15.57, "magnetic_order": "antiferromagnetic", "kind_of_order_is_decided_in_this_method": true, "net_moment_μB_per_formula_unit": 0.0, "dimensions_of_bonding": 3, "is_polar": true, "nearest_neighbours_Å": {"Cu–F": 1.88, "Y–F": 2.19, "Rb–F": 2.99}, "neighbours": {"Rb": "11 F at 2.99 to 3.58 Å [2 more F at 3.69 to 3.71 Å]", "Y": "6 F (4 at 2.19 and 2 at 2.20 Å) [YF₆ octahedron, angles 78 to 102°]", "Cu1": "6 F (2 at 1.90, 2 at 1.91 and 2 at 1.96 Å) [CuF₆ octahedron, angles 85 to 93°]", "Cu2": "6 F at 1.88 to 2.06 Å [CuF₆ octahedron, angles 82 to 98°]", "F1": "1 Cu at 1.96 Å, 1 Y at 2.19 Å and 2 Rb at 3.23 and 3.48 Å", "F2, F3 and F6": "2 Cu at 1.88 to 2.06 Å (141 to 147° apart) and 2 Rb at 3.02 to 3.39 Å", "F4 and F5": "1 Cu at 1.95 Å, 1 Y at 2.19 to 2.20 Å and 1 Rb at 2.99 to 3.06 Å"}, "shortest_distances_of_other_pairs_Å": {"Cu–Cu": 3.59, "Y–Cu": 3.62, "Rb–Rb": 3.88, "Rb–Cu": 3.97}, "lowest_mixture_of_other_formulas": [{"formula": "RbCu2F6", "space_group": "Fd-3m", "share_of_atoms": 0.5, "formation_energy_eV_per_atom": -2.114, "structure_is_from": "Alexandria"}, {"formula": "RbY3F10", "space_group": "P6_3mc", "share_of_atoms": 0.259, "formation_energy_eV_per_atom": -4.303}, {"formula": "RbCuF3", "space_group": "I4/mcm", "share_of_atoms": 0.185, "formation_energy_eV_per_atom": -2.38, "structure_is_from": "the Materials Project"}, {"formula": "CuF2", "space_group": "P2_1/c", "share_of_atoms": 0.056, "formation_energy_eV_per_atom": -1.833, "structure_is_from": "the Materials Project"}], "energy_above_that_mixture_meV_per_atom": 58}, "notes_on_the_results": {"notes": ["The crystal's relaxation began in space group R-3m with 18 atoms in the primitive cell, and didn't keep that symmetry.", "Through its 6 F, Y shares corners with 6 Cu. Through its 6 F, each Cu shares corners with 2 Y and 4 Cu (Cu–F–Cu 141 to 147°). That count leaves out Rb.", "Against the structure on which the magnetic orders were first compared, the lowest one's relaxation strains the crystal by up to 4.2% and shifts atoms by up to 0.16 Å.", "Without a U, the gap in r²SCAN of a compound with moments on an open d shell can be several times too narrow."]}, "run_times": {"relaxation_and_ground_state": ["The learned potential PET-MAD, first guess at the structure, which DFT may not use (18 atoms): 11 s on 4 vCPUs (AMD EPYC).", "r²SCAN single point, 3 runs (18 atoms): from 11 s (98 k-points, light settings) to 18 s (98 k-points, spin-polarised, light settings) on 4 vCPUs (Intel Xeon), summing to 43 s.", "r²SCAN single point, 16 runs (spin-polarised): from 6 s (18 atoms, 256 k-points, light settings) to 6.1 min (72 atoms, 100 k-points) on 16 vCPUs, summing to 16 min.", "r²SCAN relaxation, 6 runs (spin-polarised): from 22 s (18 atoms, 175 k-points, 2 steps) to 2.8 min (72 atoms, 36 k-points, 7 steps) on 16 vCPUs, summing to 9.4 min.", "r²SCAN single point with band energies, 2 runs (36 atoms, 200 k-points, spin-polarised): 2.9 min (bands at 15 k-points) and 5.2 min (bands at 67 k-points) on 16 vCPUs (Intel Xeon).", "Together these used 9.0 vCPU-hours."]}}